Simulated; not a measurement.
{"formula": "Ba2MgGa3Al4", "space_group": "P-4m2", "property": "Bader charges", "method": {"name": "r²SCAN, with Bader's analysis of the density", "program": "our DFT code", "known_error": "In our tests on over 100 crystals, our DFT code's and VASP's mean charges of an element differed by 0.01 e in the median, and by about 0.3 e at most, in perchlorates, where our DFT code's match a calculation with all the electrons."}, "notes": ["Sites are numbered by element in the order of the structure's list, and are given only where an element's atoms differ by 0.05 e or more.", "A Bader charge is not an oxidation state: in a salt it's usually smaller, and in an alloy it also counts how the atoms share the space.", "Our own script averages the atoms' charges, and gives any maximum of the density on a bond between two like atoms of a non-metal or metalloid to those atoms.", "Electrons between the atoms, as in an electride, count as an atom's unless the density has a maximum there."], "values": {"mean_charges_e": {"Ba": 1.15, "Mg": 1.38, "Ga": -1.41, "Al": 0.14}, "charges_of_unlike_sites_e": {"Ga1": -1.11, "Ga2": -1.55, "Al1": 0.67, "Al2": 0.67, "Al3": -0.39}, "mean_basin_volumes_Å3": {"Ba": 26.8, "Mg": 8.2, "Ga": 29.3, "Al": 21.3}}, "structure": {"cell": {"a": 4.547, "c": 11.352}, "sites": [["Ba", "2g", 0, 0.5, 0.258], ["Mg", "1a", 0, 0, 0], ["Ga", "1b", 0.5, 0.5, 0], ["Ga", "2g", 0, 0.5, 0.6277], ["Al", "1c", 0.5, 0.5, 0.5], ["Al", "1d", 0, 0, 0.5], ["Al", "2g", 0, 0.5, 0.8614]], "relaxed_in": "r²SCAN", "starting_structure": "a calculated one from the Alexandria database"}, "ground_state": {"method": "r²SCAN", "program": "our DFT code", "energy_above_hull_meV_per_atom": 36, "magnetic_order": "none"}, "run_times": {"this_property": ["Our DFT code, r²SCAN single point with Bader charges (10 atoms, 384 k-points): 28 s on 4 vCPUs (AMD EPYC)."]}}